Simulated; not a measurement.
{"title": "OH* → O* + H*, at neighbouring atoms of two dimers in one row (Si–OH and Si–H) on Si(001)-2×1", "sort": "decomposition of an adsorbed fragment", "process": "epitaxy on Si from the vapour, or its doping, pretreatment or contamination", "equation": "OH* → O* + H*", "surface": "Si(001)-2×1: rows of dimers, eight to a cell. It is clean but for the reacting site. The site is neighbouring atoms of two dimers in one row (Si and Si), of which the first bears OH and the second H. In the equation, * marks a group on the surface.", "series": [{"series": "decomposition of an adsorbed fragment, as the reaction changes (crystal: Si; face: (001)-2×1; cover of the other sites: none; site: neighbouring atoms of two dimers in one row; other atom's group: H)", "what_changes": "the reaction", "here": "OH* → O* + H*, at neighbouring atoms of two dimers in one row (Si–OH and Si–H)"}, {"series": "decomposition of an adsorbed fragment, as the site changes (reaction: OH* → O* + H*; crystal: Si; face: (001)-2×1; cover of the other sites: none; other atom's group: H)", "what_changes": "the site", "here": "at neighbouring atoms of two dimers in one row (Si–OH and Si–H)"}, {"series": "decomposition of an adsorbed fragment, as the crystal changes (reaction: OH* → O* + H*; face: (001)-2×1; cover of the other sites: none; site: neighbouring atoms of two dimers in one row; other atom's group: H)", "what_changes": "the crystal", "here": "Si, at neighbouring atoms of two dimers in one row (Si–OH and Si–H)"}], "method": {"slab": "The slab has 7 atomic layers, and was built at the bulk's r²SCAN+rVV10 lattice constants. Its lowest two layers are held, as is the underside's ending of H. The top's reconstruction and cover were chosen, and weren't tested against others. For this record DFT relaxed all but the 64 held atoms of the slab's 147 (Si₁₁₂H₃₄O), in a periodic cell of 15.37 by 15.37 Å at 90° (2.36 nm²) that is 22.5 Å high. Any DFT that went into making the slab beforehand, as for its lattice constants, was done in our DFT code, another plane-wave PAW code.", "dft": "Plane-wave PAW DFT in VASP 6.6.1, with a cutoff of 500 eV, the single k-point (0.25, 0.25), Gaussian smearing of 0.02 eV and a dipole correction. The PAW datasets are VASP's H_GW, O_GW_new and Si, whose projectors are applied in real space on slabs. Structures were converged on r²SCAN+rVV10's own forces, to 0.03 eV/Å unless a doubt says otherwise, by our optimiser, in which a learned potential only chooses the next point. Each energy is then a single point from a fresh start, with its total moment held at a whole number. Where a closed shell on a slab had orbitals that polarise easily, or a narrow gap, a start with opposed moments was tried too, and a triplet if that won, if the gap was narrow or, in r²SCAN+rVV10, if one atom had filled and empty levels close together. A molecule with a small gap was tried at other total moments. Other methods began from r²SCAN+rVV10's moments, and on a slab kept an open shell's total. The lowest state is given, and that search can miss a lower one. The values in HSE06-D3(BJ), rev-vdW-DF2 and RPBE are such single points on r²SCAN+rVV10's structures, and not those methods' own minima or saddles. RPBE has no dispersion term, so can put a state that dispersion binds, as it does a large adsorbed molecule, far too high. Short launches in RPBE start each run, seed its spins, and print the charges of r²SCAN+rVV10's orbitals, which they then hold still. Their energies and forces, of which VASP can warn, aren't used.", "search": "Paths were searched with the potential PET-MAD (PET-MAD-S 1.6, learned from r²SCAN without spin), with D3(BJ) added. From 18 choices of reacting atoms it relaxed 111 poses with the bonds half made, tried to climb from 16 of them to saddles, and drove the bonds from 10 other starts, and found 18 paths, repeats included. The choices were of these sorts: the group's H moves to a surface Si atom that is bonded to its site, and its O atom bonds to a surface Si atom that is bonded to its site; the group's H moves to a surface Si atom that is bonded to its site, and its O atom bonds to a surface Si atom that is two bonds from its site; the group's H moves to a surface Si atom that is bonded to its site, and its O atom bonds to a surface Si atom that is three or more bonds from its site; the group's H moves to a surface Si atom that is two bonds from its site, and its O atom bonds to a surface Si atom that is bonded to its site; the group's H moves to a surface Si atom that is two bonds from its site, and its O atom bonds to a surface Si atom that is three or more bonds from its site; the group's H moves to a surface Si atom that is three or more bonds from its site, and its O atom bonds to a surface Si atom that is bonded to its site; the group's H moves to a surface Si atom that is three or more bonds from its site, and its O atom bonds to a surface Si atom that is two bonds from its site; the group's H moves to a surface Si atom that is three or more bonds from its site, and its O atom bonds to a surface Si atom that is three or more bonds from its site. 6 of the lowest paths were then tried in DFT. The record gives one that runs downhill from the gas if there is one, and otherwise the lowest, preferring those without side reactions. Each saddle has a negative curvature in DFT, and was followed down on both sides. A lower path, or another reaction altogether, may exist.", "zero_point_terms": "They are harmonic, from the vibrations of 11 atoms at and around the reacting bonds, with all the others held. Each is for r²SCAN+rVV10's own states, and needn't suit a method whose value is between others. DFT's are from central differences of 0.03 Å, which soften the turning of an X–H, so that a free H₂'s or HF's reads up to about 200i cm⁻¹. "}, "known_errors": ["This sort of step missed our check against measurements. Against a barrier that we estimated from the measured lifetime of SiH₃ on Si(001) and an assumed prefactor, with zero-point terms added and the lowest of our mechanisms, r²SCAN+rVV10 was 0.34 eV too low (36% of its size). On the same structures the error was 0.34 eV (37%) in HSE06-D3(BJ), 0.53 eV (56%) in rev-vdW-DF2, 0.40 eV (43%) in RPBE. These checks, and any counts of repeated searches, are from calculations in our DFT code, another code. On our DFT code's structures for 81 cases, VASP's barriers and energies differed from that code's by a mean 0.016 eV in r²SCAN+rVV10 (1.4% of their mean size), by 0.009 eV or less in HSE06-D3(BJ) and RPBE (under 1%), and by 0.031 eV in rev-vdW-DF2 (3%). In the 38 quickest of 64 cases that were repeated whole, r²SCAN+rVV10's values differed by a median 0.013 eV (1%). But three of those searches ended with another path or site, and had values up to fourfold, or 1.5 eV, apart.", "In 94 random steps of this kind, a second search with two to four times the tries found a path more than 0.1 eV lower, or one with no barrier, in 6, where barriers averaged 1.0 eV. Six slower ones hadn't ended, and neither search can find a mechanism that wasn't among its routes.", "In our DFT code, a finer k-mesh moved barriers and reaction energies by under 0.01 eV on average (under 1%), and by 0.17 eV at most.", "Energies are electronic ones, extrapolated to no smearing, with no zero-point, thermal or entropy terms and no spin–orbit coupling. They hold for this slab and coverage, and the slab's size wasn't varied for this case."], "doubts": ["Some of these results are doubtful; see the notes after them."], "reacting_bonds": {"site_and_mechanism": "the group's H moves to a surface Si atom that is two bonds from its site, and its O atom bonds to a surface Si atom that is bonded to its site", "bonds_to_form": ["H147–Si7", "O146–Si23"], "bonds_to_break": ["O146–H147"], "bonds_free_to_break_or_stay": ["Si11–Si23"]}, "outcome": "Two saddles were found on the path.", "values": [{"quantity": "barrier", "definition": "The energy of saddle 1 less that of the surface before the step. It's the path's largest rise from a minimum to a later saddle.", "eV": {"r²SCAN+rVV10": 1.65, "HSE06-D3(BJ)": 1.89, "rev-vdW-DF2": 1.48, "RPBE": 1.55}, "agreement": "The slab's 3 methods with dispersion span 0.41 eV, or 25% of r²SCAN+rVV10's value.", "zero_point_term_to_add_eV": {"r²SCAN+rVV10": -0.14}}, {"quantity": "reverse barrier", "definition": "The energy of saddle 1 less that of the path's end. It's the largest such rise on the way back from the path's end.", "eV": {"r²SCAN+rVV10": 2.09, "HSE06-D3(BJ)": 2.19, "rev-vdW-DF2": 1.83, "RPBE": 1.74}, "agreement": "The slab's 3 methods with dispersion span 0.36 eV, or 17% of r²SCAN+rVV10's value.", "zero_point_term_to_add_eV": {"r²SCAN+rVV10": -0.1}}, {"quantity": "reaction energy", "definition": "The energy of the path's end less that of the surface before the step. It's negative where the step releases energy. The product is the minimum in which this path ends, and may not be the lowest.", "eV": {"r²SCAN+rVV10": -0.44, "HSE06-D3(BJ)": -0.31, "rev-vdW-DF2": -0.35, "RPBE": -0.19}, "agreement": "The slab's 3 methods with dispersion agree on the sign, and span 0.13 eV, or 30% of r²SCAN+rVV10's value. RPBE, without dispersion, has the same sign as r²SCAN+rVV10.", "zero_point_term_to_add_eV": {"r²SCAN+rVV10": -0.05}}, {"quantity": "reaction energy to the lowest product found", "definition": "The same equation's energy, to the lowest product of a separate search over sites and conformers, which a learned potential proposed and DFT relaxed. No path to that product was calculated. This case's series take this value. Its route or site, before it relaxed: the group's H moves to a surface Si atom that is bonded to its site, and its O atom bonds to a surface Si atom that is bonded to its site. In it Si11 is bonded to O146, Si27 and Si23; Si12 is bonded to H147, O146, Si28 and Si24; O146 is bonded to Si11 and Si12; H147 is bonded to Si12. Its total moment in r²SCAN+rVV10 is 0.0 μB, unlike that of the path's end.", "eV": {"r²SCAN+rVV10": -0.58, "HSE06-D3(BJ)": -0.43, "rev-vdW-DF2": -0.73, "RPBE": -0.49}, "agreement": "The slab's 3 methods with dispersion agree on the sign, and span 0.30 eV, or 52% of r²SCAN+rVV10's value. RPBE, without dispersion, has the same sign as r²SCAN+rVV10."}], "rate_constants": {"about": "log₁₀ of rates in s⁻¹ over one saddle at one site, by harmonic transition-state theory. Each takes its method's energies, and r²SCAN+rVV10's quantum vibrations of the atoms that the zero-point terms cover, with those under 50 cm⁻¹ raised to that. The spread is that of the methods with dispersion. It isn't the whole error, since tunnelling, other paths, anharmonic motion and the other atoms' entropy are left out. None is given where a barrier is too low for the theory, or from a molecule that the method binds by under 3kT. They haven't been checked against measurements, and aren't rates of growth or etching.", "tables": [{"of": "From the surface before the step over saddle 1.", "rates": [{"celsius": 400, "log10_per_second": {"r²SCAN+rVV10": 1.0, "HSE06-D3(BJ)": -0.8, "rev-vdW-DF2": 2.3, "RPBE": 1.8}, "spread_in_decades": 3.1}, {"celsius": 600, "log10_per_second": {"r²SCAN+rVV10": 3.6, "HSE06-D3(BJ)": 2.2, "rev-vdW-DF2": 4.6, "RPBE": 4.2}, "spread_in_decades": 2.4}, {"celsius": 800, "log10_per_second": {"r²SCAN+rVV10": 5.3, "HSE06-D3(BJ)": 4.1, "rev-vdW-DF2": 6.0, "RPBE": 5.7}, "spread_in_decades": 1.9}, {"celsius": 1000, "log10_per_second": {"r²SCAN+rVV10": 6.4, "HSE06-D3(BJ)": 5.5, "rev-vdW-DF2": 7.1, "RPBE": 6.8}, "spread_in_decades": 1.6}]}, {"of": "Backwards from the path's end over saddle 1.", "rates": [{"celsius": 400, "log10_per_second": {"r²SCAN+rVV10": -1.7, "HSE06-D3(BJ)": -2.5, "rev-vdW-DF2": 0.2, "RPBE": 1.0}, "spread_in_decades": 2.7}, {"celsius": 600, "log10_per_second": {"r²SCAN+rVV10": 1.8, "HSE06-D3(BJ)": 1.2, "rev-vdW-DF2": 3.3, "RPBE": 3.9}, "spread_in_decades": 2.1}, {"celsius": 800, "log10_per_second": {"r²SCAN+rVV10": 4.0, "HSE06-D3(BJ)": 3.5, "rev-vdW-DF2": 5.2, "RPBE": 5.7}, "spread_in_decades": 1.7}, {"celsius": 1000, "log10_per_second": {"r²SCAN+rVV10": 5.5, "HSE06-D3(BJ)": 5.1, "rev-vdW-DF2": 6.6, "RPBE": 6.9}, "spread_in_decades": 1.5}]}]}, "notes": ["HSE06-D3(BJ)'s exact exchange is on VASP's coarser grid (PRECFOCK = Fast). "], "states": {"about": "All of these are r²SCAN+rVV10's, unless a key names another method. An atom's number is its place in the cell, and a bonded neighbour is any atom within about 1.3 times the sum of the covalent radii, which at a saddle can be a mere contact. Energies count from the surface before the step, with any arriving gas far away. An imaginary wavenumber is from DFT's curvature along a direction that the optimiser's model gave, so its size is roughly a lower limit. Stiff vibrations are the harmonic ones above 1300 cm⁻¹, of the atoms around the reacting bonds alone. An atom's moment is that within its Voronoi cell. A slab's gap and edges are those of the whole thin slab at its k-points, surface states and underside included, so they aren't the material's own. Those points omit Γ, so they can overstate even the slab's gap, and serve only to compare states. The dipole is the whole cell's, and is positive where its positive end is on top. Bader's charges are left out where their basins were doubtful, and on a slab with covalent bonds between like atoms, where their signs can mislead. Hirshfeld's are on another scale, and are usually several times smaller. ", "in_order": [{"state": "the surface before the step", "is": "a minimum", "energy_eV": 0.0, "lengths_Å": {"H147–Si7": 3.58, "O146–Si23": 3.4, "O146–H147": 0.96, "Si11–Si23": 2.36}, "stiff_vibrations_per_cm": [3796], "bonded_neighbours_Å": {"Si7": "Si8 2.33, Si19 2.38, Si23 2.39", "Si11": "O146 1.65, Si27 2.35, Si23 2.36, Si12 2.42", "Si23": "Si39 2.34, Si11 2.36, Si38 2.38, Si7 2.39", "O146": "H147 0.96, Si11 1.65", "H147": "O146 0.96"}, "hirshfeld_charges_e": {"Si7": -0.1, "Si11": 0.16, "Si23": -0.02, "O146": -0.29, "H147": 0.16}, "moments_muB": {"cell": 0.0, "Si16": 0.63, "Si12": -0.61}, "gap_eV": {"r²SCAN+rVV10": 0.56, "HSE06-D3(BJ)": 0.91}, "band_edges_from_the_vacuum_eV": {"r²SCAN+rVV10": {"highest_filled": -5.17, "lowest_empty": -4.61}, "HSE06-D3(BJ)": {"highest_filled": -5.32, "lowest_empty": -4.41}}, "dipole_e_Å": -0.17}, {"state": "the path's start", "is": "a minimum", "energy_eV": 0.0, "lengths_Å": {"H147–Si7": 3.55, "O146–Si23": 3.39, "O146–H147": 0.96, "Si11–Si23": 2.36}}, {"state": "saddle 1", "is": "a saddle", "energy_eV": 1.65, "lengths_Å": {"H147–Si7": 1.64, "O146–Si23": 3.1, "O146–H147": 1.61, "Si11–Si23": 2.35}, "angles_deg": {"O146–H147–Si7": 141, "H147–O146–Si23": 63, "Si11–Si23–O146": 30}, "imaginary_wavenumber_per_cm": 998, "stiff_vibrations_per_cm": [1383], "bonded_neighbours_Å": {"Si7": "H147 1.64, Si23 2.35, Si8 2.36, Si19 2.39", "Si11": "O146 1.59, Si23 2.35, Si12 2.43, Si27 2.43", "Si23": "Si39 2.30, Si38 2.34, Si11 2.35, Si7 2.35", "O146": "Si11 1.59", "H147": "Si7 1.64"}, "hirshfeld_charges_e": {"Si7": 0.03, "Si11": 0.15, "Si23": -0.01, "O146": -0.39, "H147": 0.0}, "moments_muB": {"cell": 0.0, "Si16": 0.61, "Si12": -0.59}, "gap_eV": {"r²SCAN+rVV10": 0.57, "HSE06-D3(BJ)": 0.89}, "dipole_e_Å": -0.48}, {"state": "intermediate 1", "is": "a minimum", "energy_eV": 0.76, "lengths_Å": {"H147–Si7": 1.49, "O146–Si23": 3.45, "O146–H147": 3.89, "Si11–Si23": 2.38}}, {"state": "saddle 2", "is": "a saddle", "energy_eV": 1.16, "lengths_Å": {"H147–Si7": 1.48, "O146–Si23": 2.58, "O146–H147": 3.13, "Si11–Si23": 2.41}, "angles_deg": {"O146–H147–Si7": 84, "H147–O146–Si23": 69, "Si11–Si23–O146": 37}, "stiff_vibrations_per_cm": [2200], "bonded_neighbours_Å": {"Si7": "H147 1.48, Si23 2.34, Si19 2.35, Si8 2.39", "Si11": "O146 1.59, Si27 2.35, Si12 2.40, Si23 2.41", "Si23": "Si7 2.34, Si38 2.36, Si39 2.36, Si11 2.41", "O146": "Si11 1.59", "H147": "Si7 1.48"}, "hirshfeld_charges_e": {"Si7": 0.09, "Si11": 0.17, "Si23": 0.06, "O146": -0.35, "H147": -0.06}, "moments_muB": {"cell": 2.0, "Si8": 0.64, "Si16": 0.64, "Si12": -0.58, "O146": 0.38}, "gap_eV": {"r²SCAN+rVV10": 0.49, "HSE06-D3(BJ)": 0.85}, "dipole_e_Å": -0.38}, {"state": "the path's end", "is": "a minimum", "energy_eV": -0.44, "lengths_Å": {"H147–Si7": 1.49, "O146–Si23": 1.68, "O146–H147": 3.35, "Si11–Si23": 2.87}, "stiff_vibrations_per_cm": [2171], "bonded_neighbours_Å": {"Si7": "H147 1.49, Si19 2.32, Si23 2.33, Si8 2.39", "Si11": "O146 1.63, Si12 2.29, Si27 2.32", "Si23": "O146 1.68, Si7 2.33, Si38 2.37, Si39 2.37", "O146": "Si11 1.63, Si23 1.68", "H147": "Si7 1.49"}, "hirshfeld_charges_e": {"Si7": 0.07, "Si11": 0.26, "Si23": 0.15, "O146": -0.29, "H147": -0.06}, "moments_muB": {"cell": 2.0, "Si8": 0.66, "Si16": 0.66}, "gap_eV": {"r²SCAN+rVV10": 0.51, "HSE06-D3(BJ)": 0.87}, "dipole_e_Å": -0.23}]}, "structures": {"about": "Positions in Å of the reacting groups and the atoms that hold them, with the vacuum along +z. The slab is periodic in its plane, so two bonded atoms may be printed a cell apart. The minima and saddles are r²SCAN+rVV10's.", "the path's start": "Si7 8.28 3.88 15.24; Si8 10.50 3.83 14.53; Si11 8.34 7.67 14.98; Si12 10.75 7.69 14.93; Si19 7.78 2.04 13.82; Si23 7.80 5.71 13.78; Si27 7.78 9.61 13.78; Si38 5.77 5.76 12.55; Si39 9.58 5.78 12.26; O146 7.70 7.73 16.51; H147 7.71 6.91 17.00", "saddle 1": "Si7 8.30 4.06 15.08; Si8 10.60 3.89 14.56; Si11 8.35 7.43 15.10; Si12 10.75 7.69 14.90; Si19 7.72 2.07 13.89; Si23 7.82 5.76 13.53; Si27 7.76 9.49 13.93; Si38 5.74 5.77 12.47; Si39 9.66 5.76 12.15; O146 7.89 6.77 16.47; H147 7.96 5.17 16.24", "saddle 2": "Si7 8.42 3.85 15.02; Si8 10.81 3.83 14.92; Si11 8.45 7.68 14.93; Si12 10.85 7.70 14.93; Si19 7.78 1.97 13.76; Si23 7.76 5.70 13.74; Si27 7.78 9.62 13.77; Si38 5.74 5.77 12.53; Si39 9.62 5.77 12.28; O146 7.59 6.91 16.02; H147 7.87 3.82 16.40", "the path's end": "Si7 8.44 3.70 15.00; Si8 10.82 3.83 14.93; Si11 8.91 7.96 14.76; Si12 11.14 7.76 15.26; Si19 7.78 1.87 13.72; Si23 7.73 5.55 13.77; Si27 7.84 9.75 13.74; Si38 5.72 5.73 12.52; Si39 9.59 5.78 12.31; O146 7.83 6.75 14.94; H147 7.85 3.73 16.37"}, "notes_on_the_results": {"doubts": ["In at least one state a bare dimer is flat, with opposed spins, where the clean face's are buckled. ", "The total spin changes between intermediate 1 and saddle 2. The crossing between the spin states wasn't calculated, and may lie higher or slow the step.", "The single point of saddle 2 has a force of 0.12 eV/Å, where the run that made its structure had 0.03."]}, "run_times": ["relaxations with the learned potential PET-MAD and D3(BJ) (147 atoms): 73 s on 8 vCPUs (Intel Xeon).", "r²SCAN+rVV10 relaxation in VASP, with the learned potential PET-MAD choosing the steps, 16 runs (147 to 149 atoms): 794 to 4,970 s each on 32 vCPUs (AMD EPYC, Intel Xeon).", "r²SCAN+rVV10 single point in VASP, after a rough start in RPBE, 20 runs (147 atoms): 1,942 to 4,950 s each on 32 vCPUs (AMD EPYC, Intel Xeon).", "search for the step's paths with the learned potential PET-MAD and D3(BJ) (147 atoms): 2,763 s on 16 vCPUs (AMD EPYC).", "r²SCAN+rVV10 search for saddles and their ends in VASP, with the learned potential PET-MAD choosing the steps (147 atoms): 36,181 s on 32 vCPUs (AMD EPYC).", "rev-vdW-DF2 single point in VASP, after a rough start in RPBE, 5 runs (147 atoms): 729 to 1,955 s each on 16 vCPUs (AMD EPYC, Intel Xeon).", "RPBE single point in VASP, after a rough start in RPBE, 5 runs (147 atoms): 581 to 1,269 s each on 16 vCPUs (AMD EPYC, Intel Xeon).", "HSE06-D3(BJ) single point in VASP, after a rough start in RPBE, 5 runs (147 atoms): 2,021 to 4,528 s each on 32 vCPUs (AMD EPYC, Intel Xeon).", "r²SCAN+rVV10 force constants by finite differences in VASP, 4 runs (147 atoms): 14,850 to 39,075 s each on 32 vCPUs (AMD EPYC, Intel Xeon).", "search for the lowest product with the learned potential PET-MAD and D3(BJ) (147 atoms): 387 s on 16 vCPUs (Intel Xeon)."]}